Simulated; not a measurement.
{"formula": "BaAs2O6", "space_group": "C2/c", "property": "point defect", "of": {"defect": "Si on As's site", "site": ["As", "4e", 0, 0.5344, 0.25]}, "method": {"name": "HSE06 supercell at one k-point, with the atoms held where r²SCAN left them after a search in PBEsol, and corrected for its size", "program": "VASP 6.6.1, with our DFT code for the band gap and the permittivities, and pydefect 0.10.1 for the correction", "known_error": "Only two deep acceptors' levels were checked, which were 0.06 and 0.13 eV deeper than measured; it binds localised holes less deeply than our study in r²SCAN, by up to 2 eV in the widest gaps."}, "notes": ["Only the nearest neighbours are listed, so longer bonds may be left out.", "The remaining notes are on the crystal's structure and ground state.", "A real form can lie above another if it is made at high pressure or temperature. DFT can also misrank two forms, as r²SCAN puts rutile above anatase, and hcp Co above bcc.", "The gap in r²SCAN is typically 20 to 30% too narrow, by our tests."], "caution": "Some of these results are doubtful; see the notes after them.", "structure": {"cell": {"a": 7.358, "b": 17.848, "c": 4.991, "beta": 128.47}, "sites": [["Ba", "4e", 0, 0.1442, 0.25], ["As", "4e", 0, 0.5344, 0.25], ["As", "4e", 0, 0.6878, 0.25], ["O", "8f", 0.1443, 0.2678, 0.6459], ["O", "8f", 0.1776, 0.4695, 0.6059], ["O", "8f", 0.1834, 0.3844, 0.0374]], "relaxed_in": "r²SCAN", "starting_structure": "a calculated one from the Materials Project"}, "values": {"host_band_gap_eV": 5.0, "stable_charges": [0, -1], "further_charges_may_be_stable": true, "transition_levels": [{"charges": "0/-1", "above_valence_band_eV": 0.88, "below_conduction_band_eV": 4.12}]}, "ground_state": {"method": "r²SCAN", "program": "our DFT code", "energy_above_hull_meV_per_atom": 10, "magnetic_order": "none"}, "notes_on_the_results": {"notes": ["Charges from +1 to −1 were calculated, in a supercell of 72 atoms whose images lie 9.8 Å apart. There, at one mean-value k-point, away from Γ, VASP relaxed ten defect structures with PBEsol, and then, with r²SCAN, the best at each charge that the defect held. A relaxation stops, often at its first step in the second functional, once it is predicted to gain under 4 meV more in the first or 8 meV in the second, and that gain is counted. One that runs out of steps may have up to 50 meV left. The size correction (after Kumagai and Oba) uses a static permittivity of 9.1 to 10.0 by axis. Of two sites it is on the one that is lowest at a charge of −1, by 0.06 eV in PBEsol. Its other charges were started only there, and on another site its levels may differ.", "VASP then ran HSE06 on two of the defect's structures and on the perfect cell, with the atoms held. Those are the states that were stable in r²SCAN or might become so, and the hybrid hasn't tested any other charge. The valence-band top is the perfect cell's highest level, moved by r²SCAN's step from its k-point to the true top, and the gap of 5.0 eV is HSE06's by our DFT code.", "As the Fermi level rises through the gap, the defect's charge goes from 0 to −1. (0/−1) lies 0.88 eV above the valence-band top and 4.12 eV below the conduction-band bottom. No positive state was found to be stable in the gap (but no starting structure put a second hole into the first one's distortion).", "Counting from the valence-band top, the study from r²SCAN's energies, in the same gap, has (0/−1) at 1.47 eV. That study's energy at a charge of 0 isn't plain r²SCAN's, whose self-interaction tends to spread a carrier. The trapped hole's energy is taken from its orbital, as calculated in the same structure without that carrier.", "At a charge of −1, it has 6 O at 1.78 to 1.85 Å, where As had 6 O at 1.82 to 1.89 Å. At a charge of 0, with one unpaired electron and 93% of the atoms' spin on two O, it has 6 O at 1.75 to 1.84 Å, where As had 6 O at 1.82 to 1.89 Å.", "At a charge of 0, HSE06 leaves a force of 0.7 eV/Å, net of any in the perfect cell, on an atom, so that state might gain up to some tenths of an eV by relaxing. With self-interaction taken out, the study in r²SCAN traps a hole 1.47 eV from the valence-band top, at a charge of 0. Methods can differ by half an eV or more on such a carrier, even on one structure.", "HSE06 often makes so wide a gap too narrow, by a few tenths of an eV or, in the widest, by over 2 eV, so levels may lie further from one edge or both than is given, and one just inside the true gap may be missed.", "The remaining notes are on the crystal's structure and ground state.", "The crystal lies 10 meV per atom above another structure of this formula, one built by analogy with a form of SrAs₂O₆, in space group P6_3/mcm."]}, "run_times": {"this_property": ["Our DFT code, r²SCAN single point (18 atoms, 36 k-points): 9 s on 4 vCPUs (AMD EPYC).", "Our DFT code, HSE06 single point (18 atoms, 24 k-points): 38 s on 16 vCPUs (AMD EPYC).", "Our DFT code, r²SCAN single point with band energies (18 atoms, 72 k-points, bands at 4 k-points): 16 s on 4 vCPUs (AMD EPYC).", "Our DFT code, r²SCAN DFPT Γ-point phonons, permittivity and Born charges with their ground state (18 atoms, 36 k-points, further k-points of its own for the field's response): 40 s on 16 vCPUs (AMD EPYC).", "pydefect, finite-size charge corrections, 17 runs: 2 to 4 s each on 4 vCPUs, summing to 40 s.", "Its runs, timed or not, include those on the perfect crystal, and the semilocal search for the defect's structures."]}}